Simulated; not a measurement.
{"formula": "PdAu3Sn4", "space_group": "P2/c", "property": "Mössbauer parameters", "of": {"nucleus": "119Sn"}, "method": {"name": "r²SCAN", "program": "dft", "known_error": "In our tests its isomer shifts missed 27 measured ones by 0.12 mm/s on average, and its splittings were typically a quarter off, and too large for tin(II)."}, "notes": ["The parameters are for atoms at rest. Velocities are for the γ ray of 23.87 keV. The splitting has the sign of eQVzz, for the excited level's tabulated quadrupole moment Q of −132 mb (Stone, IAEA, INDC(NDS)-0833, 2021). A site's number counts its element's sites in the structure's order.", "The isomer shift is against CaSnO₃ or SnO₂, from the density at the nucleus by a straight line that is fitted to the measured shifts of 27 sites. How well it ranks similar crystals hasn't been tested.", "Spin–orbit coupling is left out, which can move the gradients at and beside Au and Sn. In our tests it moved some heavy elements' by next to nothing, and Bi's in Bi₂Se₃ by over half.", "Where the asymmetry is near 1, the signs and Vzz's axis say little."], "values": {"sites": {"Sn1": {"isomer_shift_mm_per_s": 2.32, "quadrupole_splitting_mm_per_s": -0.59, "Vzz_1e21_V_per_m2": 6.23, "asymmetry": 0.94, "Vzz_axis": "at 82° to its shortest bond (to Pd)"}, "Sn2": {"isomer_shift_mm_per_s": 2.36, "quadrupole_splitting_mm_per_s": 0.68, "Vzz_1e21_V_per_m2": -7.26, "asymmetry": 0.9, "Vzz_axis": "at 17° to its shortest bond (to Pd)"}}, "mean_isomer_shift_mm_per_s": 2.34}, "structure": {"cell": {"a": 6.95, "b": 7.165, "c": 7.281, "beta": 106.54}, "sites": [["Pd", "2e", 0, 0.1809, 0.25], ["Au", "2e", 0, 0.5767, 0.25], ["Au", "2f", 0.5, 0.3287, 0.25], ["Au", "2f", 0.5, 0.9291, 0.25], ["Sn", "4g", 0.1925, 0.1163, 0.9641], ["Sn", "4g", 0.2899, 0.3687, 0.5357]], "relaxed_in": "r²SCAN", "starting_structure": "a calculated one from the Alexandria database"}, "ground_state": {"method": "r²SCAN", "program": "dft", "energy_above_hull_meV_per_atom": 76, "magnetic_order": "none"}, "notes_on_the_results": {"notes": ["At Sn1, a coarser mesh of k-points changes the quadrupole splitting by 0.03 mm/s.", "At Sn2, a coarser mesh of k-points changes the quadrupole splitting by 0.03 mm/s.", "By Löwdin's projections, Sn1's valence shell holds 1.64 s and 2.56 p electrons, of which the p orbital along the axis of Vzz holds 0.80 electrons, and the two across it 0.88 each on average; Sn2's valence shell holds 1.68 s and 2.56 p electrons, of which the p orbital along the axis of Vzz holds 0.90 electrons, and the two across it 0.83 each on average. These counts move charge from anions to cations, so they compare only between sites with like neighbours, and to about 0.03 electron. In our tests an imbalance of under 0.2 electron followed the gradient poorly. In a few test crystals an s electron was worth about +3.6 mm/s of shift, and a p electron −0.4."]}, "run_times": {"this_property": ["r²SCAN single point with electric field gradients, 2 runs (16 atoms): 38 s (280 k-points) and 56 s (540 k-points) on 16 vCPUs (Intel Xeon).", "r²SCAN single point (16 atoms, 280 k-points): 48 s on 16 vCPUs (Intel Xeon).", "Together these used 38 vCPU-minutes."]}}